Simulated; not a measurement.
{"formula": "ScHfAu", "space_group": "C2/m", "property": "relaxed structure and formation energy", "method": {"name": "r²SCAN", "program": "our DFT code", "known_error": "On alloys and other crystals with few anions or none in our tests, it missed measured formation enthalpies by 0.05 eV per atom and volumes by 1.5% on average. Its competing phases and elements may have used any of our builds. Put on one zero, their energies agreed within 0.13 meV per atom in nine of ten, but about one magnetic run in fifty ended in another state."}, "notes": ["A learned potential took the relaxation's first steps, and DFT finished it. No distortion of lower symmetry was looked for, except any that an order of spins or orbitals brings, so the crystal may be unstable against one.", "The values with spin–orbit coupling rest on a further run, with no atom moved. All the others leave it out. In our tests on six compounds, our DFT code and VASP differed by 0.01 eV per atom on average in the coupling's effect on the formation energy.", "The hull is built from a list of measured and predicted phases of these elements, in the same method. Most of those were relaxed by a learned potential and then loosely by DFT, which in a few left the potential's cell as it was.", "In our tests the cohesive energies of 22 transition metals missed by 0.4 eV per atom on average, and a compound carries its elements' errors in proportion.", "The states at the Fermi level are averaged over about 0.1 eV.", "The formation energy is relative to hcp Sc (ferromagnetic in r²SCAN, unlike the real metal; the moments lower that metal by about 40 meV per Sc atom), hcp Hf and fcc Au.", "Our list of phases has no other structure of this formula, so none was compared."], "structure": {"cell": {"a": 15.098, "b": 3.342, "c": 4.912, "beta": 90.51}, "sites": [["Sc", "4i", 0.0837, 0, 0.2262], ["Hf", "4i", 0.2285, 0, 0.7475], ["Au", "4i", 0.4204, 0, 0.2972]], "relaxed_in": "r²SCAN", "before_relaxation": {"source": "a calculated one from the Alexandria database", "space_group": "C2/m", "cell": {"a": 15.27, "b": 3.32, "c": 4.932, "beta": 90.64}, "sites": [["Sc", "4i", 0.0866, 0, 0.2292], ["Hf", "4i", 0.2293, 0, 0.7479], ["Au", "4i", 0.4227, 0, 0.2861]]}}, "values": {"formation_energy_eV_per_atom": -0.488, "energy_above_hull_meV_per_atom": 100, "cohesive_energy_eV_per_atom": 5.09, "band_gap_eV": 0.0, "states_at_fermi_level_per_eV_per_atom": 0.74, "unenhanced_sommerfeld_coefficient_mJ_per_K2_per_mol_of_atoms": 1.74, "density_g_per_cm3": 11.27, "volume_Å3_per_atom": 20.65, "magnetic_order": "none", "formation_energy_with_spin_orbit_eV_per_atom": -0.513, "band_gap_with_spin_orbit_eV": 0.0, "states_at_fermi_level_with_spin_orbit_per_eV_per_atom": 0.72, "dimensions_of_bonding": 3, "is_polar": false, "nearest_neighbours_Å": {"Hf–Au": 2.81, "Sc–Au": 2.88}, "neighbours": {"Sc": "6 Au (2 at 2.88, 2 at 3.00 and 2 at 3.07 Å), 4 Hf (1 at 3.23, 2 at 3.29 and 1 at 3.35 Å) and 3 Sc (2 at 3.34 and 1 at 3.35 Å)", "Hf": "2 Au at 2.81 Å, 6 Hf (2 at 3.03, 2 at 3.06 and 2 at 3.34 Å) and 4 Sc (1 at 3.23, 2 at 3.29 and 1 at 3.35 Å)", "Au": "2 Hf at 2.81 Å, 6 Sc (2 at 2.88, 2 at 3.00 and 2 at 3.07 Å) and 3 Au (1 at 3.11 and 2 at 3.34 Å)"}, "lowest_mixture_of_other_formulas": [{"formula": "Hf2Au", "space_group": "I4/mmm", "share_of_atoms": 0.5, "formation_energy_eV_per_atom": -0.461, "structure_is_from": "the Materials Project"}, {"formula": "Sc2Au", "space_group": "Pnma", "share_of_atoms": 0.5, "formation_energy_eV_per_atom": -0.715, "structure_is_from": "the Materials Project"}], "energy_above_that_mixture_meV_per_atom": 100}, "notes_on_the_results": {"notes": ["No lower state came from starting with parallel or opposed spins."]}, "run_times": {"relaxation_and_ground_state": ["The learned potential PET-MAD, first guess at the structure, which DFT may not use (6 atoms): 15 s on 4 vCPUs (AMD EPYC).", "Our DFT code, r²SCAN single point, 7 runs (6 atoms): from 17 s (288 k-points, light settings) to 51 s (288 k-points, spin-polarised, light settings) on 4 vCPUs (Intel Xeon), summing to 4.1 min.", "Our DFT code, r²SCAN single point, 4 runs (12 atoms, 144 k-points, spin-polarised, light settings): 19 to 29 s each on 16 vCPUs (Intel Xeon), summing to 97 s.", "Our DFT code, r²SCAN relaxation (6 atoms, 336 k-points, 7 steps): 19 s on 16 vCPUs (Intel Xeon).", "Our DFT code, r²SCAN single point with band energies (6 atoms, 360 k-points, bands at 496 k-points): 14 s on 16 vCPUs (Intel Xeon).", "Our DFT code, r²SCAN single point with density of states (6 atoms, 162 k-points, 1,296-point k-mesh for the density of states): 10 s on 16 vCPUs (Intel Xeon).", "Our DFT code, r²SCAN+SOC single point with density of states (6 atoms, 162 k-points, 1,296-point k-mesh for the density of states): 52 s on 16 vCPUs (Intel Xeon).", "Together these used 69 vCPU-minutes."]}}